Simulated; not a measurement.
{"material": "WB", "space_group": "I4_1/amd (141)", "method": "Plane-wave PAW DFT in our DFT code, on a perfect, fully ordered crystal, which may really be disordered, or stable only at another pressure or temperature. The main method, r²SCAN, relaxed it at 0 K within its space group, and searched its primitive cell for a lower electronic or magnetic state. Its Fermi surface is in r²SCAN, PBEsol, LAK (the meta-GGA of Lebeda, Aschebrock and Kümmel), HSE06 and r²SCAN with spin–orbit coupling, all from that structure and any moments, with no further search. Spin–orbit coupling is left out unless it's named. The interpolated bands were cut into sheets at a row of energies, for a thermal mean at 295 K, and Chambers's formula was summed over the electrons' semiclassical orbits on them, without magnetic breakdown. Except in any section on phonons, the scattering isn't calculated. Every state is assumed to have either the same mean free path λ or the same relaxation time, whose size then cancels from the weak-field Hall coefficient.", "definitions": "The Hall tensor R is that of E = (R B) × J, and is negative for electrons. Its mean is a third of its trace. The Hall density is 1/|eR|, from that mean, and counts the carriers only for a single round pocket. ρλ is the resistivity times an equal path, and its mean is that of the mean conductivity. The Hall mobility is the size of the mean R over the mean resistivity, so in an anisotropic metal it mixes directions. It's left out where the anisotropy is extreme, or puts it above the mobility for every choice of axes. The ballistic conductance is per area of the named plane. x lies along a, y in the plane of a and b, and z at right angles to both.", "tests": "Our tests, as shares of a Hall tensor's largest component (or of 0.5e-10 m³/C, if that is more), for assumed scattering: in the main method, finer meshes and sheets moved about 4,000 metals' tensors at 0 K by a median 0.3%, about one in 100 by over 10%, and the worst by 56%. Our own sum over the triangles stands in for the orbits where the usual sheets failed, where ρλ differs over tenfold between directions, or where the tensors at 0 and 295 K lie very far apart. In PBEsol, VASP with BoltzTraP2 repeated 131 cells of up to 8 atoms within a median 2.5% for equal paths and 5% for equal times, though a tenth were over about 20% off, and the worst 73%. The finer settings moved the mean transverse magnetoresistance at 100 T nm by a median 0.3% of itself and up to 20%, where it's over 0.001%. HSE06's k-mesh is twice as coarse as the others', and neither it nor the phonons' meshes were tested.", "lab_check": "Our Hall coefficients missed their lab check, which was fixed beforehand for equal paths. In 15 nonmagnetic compounds at room temperature, two of them silicides and none an aluminide, the main method's differed from the measured ones by a median 59%, with one sign wrong, and 5 of 14 elements' signs were wrong too. For equal times the compounds' differed by 57%, with no sign wrong. With the phonons' own scattering they differed by 39%, with no sign wrong, in the 14 that gave a value. Most of the measurements are of films or were read off figures, and three doubtful ones were left out. Other studies of three of our worst misses, which we looked for only afterwards, differ from those used by up to tenfold and lie nearer to ours, so these figures may overstate our errors up to twofold.", "series": ["The B–W system: Hall coefficients"], "doubts": ["Some of these results are doubtful; see the notes after them."], "with_the_phonons'_scattering": {"method": "The linearised Boltzmann equation was solved at 295 K, at each functional's own 0 K lattice and without spin–orbit coupling, with harmonic phonons and their couplings from density-functional perturbation theory. It leaves out thermal expansion, anharmonicity, defects and all other scattering. The mean free path is ρλ over the resistivity, averaged over three axes.", "by_method": {"r²SCAN": {"Hall_coefficient_1e-10_m3_C": {"field along a": -1.39, "field along c": -0.47, "mean": -1.09}, "resistivity_uohm_cm": {"along a": 13.3, "along c": 18.3, "mean": 14.6}, "mean_free_path_nm": 7.22, "Hall_mobility_cm2_V_s": 7.4, "cell_lengths_A": [3.129, 3.129, 16.898]}}, "the_resistivity's_lab_check": "This method missed its lab check. At room temperature the main method differed from the measured phonon-limited resistivities of 10 compounds by a factor of 1.6 on average (7 too low). Studies of one compound can differ by 70%. It differed from 16 less certain values, most of which include defects' resistance, by a factor of 1.9 on average (15 too low)."}, "Hall_coefficient_at_295_K_for_assumed_scattering_1e-10_m3_C": {"r²SCAN": {"equal_mean_free_paths": {"field along a": -1.16, "field along c": -0.798, "mean": -1.04}, "equal_relaxation_times": {"field along a": -1.2, "field along c": -0.457, "mean": -0.951}}, "PBEsol": {"equal_mean_free_paths": {"field along a": -1.44, "field along c": -0.85, "mean": -1.24}, "equal_relaxation_times": {"field along a": -1.27, "field along c": -0.491, "mean": -1.01}}, "LAK": {"equal_mean_free_paths": {"field along a": -1.01, "field along c": -0.962, "mean": -0.998}, "equal_relaxation_times": {"field along a": -1.14, "field along c": -0.476, "mean": -0.92}}, "HSE06": {"equal_mean_free_paths": {"field along a": -1.15, "field along c": -0.851, "mean": -1.05}, "equal_relaxation_times": {"field along a": -1.11, "field along c": -0.354, "mean": -0.858}}, "r²SCAN with spin–orbit coupling": {"equal_mean_free_paths": {"field along a": -1.57, "field along c": -0.992, "mean": -1.38}, "equal_relaxation_times": {"field along a": -1.44, "field along c": -0.438, "mean": -1.1}}}, "its_mean_for_equal_paths": {"sign": "All 5 methods with a value have it negative, though they share that assumption.", "range_across_methods_1e-10_m3_C": 0.382, "as_percent_of_their_mean_size": 33.0}, "from_that_mean": {"r²SCAN": {"sign": "as of electrons", "Hall_density_1e22_per_cm3": 5.99, "Hall_density_per_atom": 0.619, "Hall_mobility_for_each_nm_of_path_cm2_V_s": 0.994}, "PBEsol": {"sign": "as of electrons", "Hall_density_1e22_per_cm3": 5.02, "Hall_density_per_atom": 0.519, "Hall_mobility_for_each_nm_of_path_cm2_V_s": 1.19}, "LAK": {"sign": "as of electrons", "Hall_density_1e22_per_cm3": 6.26, "Hall_density_per_atom": 0.647, "Hall_mobility_for_each_nm_of_path_cm2_V_s": 0.956}, "HSE06": {"sign": "as of electrons", "Hall_density_1e22_per_cm3": 5.94, "Hall_density_per_atom": 0.614, "Hall_mobility_for_each_nm_of_path_cm2_V_s": 0.984}, "r²SCAN with spin–orbit coupling": {"sign": "as of electrons", "Hall_density_1e22_per_cm3": 4.52, "Hall_density_per_atom": 0.467, "Hall_mobility_for_each_nm_of_path_cm2_V_s": 1.27}}, "by_band_in_r²SCAN_for_equal_paths": {"about": "The bands near the Fermi level, upwards in energy, but for those with next to no part. Two that a screw axis sticks together on a face of the zone count as one.", "bands": [{"percent_of_the_conductivity": 16.0, "part_of_the_mean_Hall_coefficient_1e-10_m3_C": 0.296}, {"percent_of_the_conductivity": 22.6, "part_of_the_mean_Hall_coefficient_1e-10_m3_C": 0.209}, {"percent_of_the_conductivity": 34.6, "part_of_the_mean_Hall_coefficient_1e-10_m3_C": -0.286}, {"percent_of_the_conductivity": 25.9, "part_of_the_mean_Hall_coefficient_1e-10_m3_C": -1.02}, {"percent_of_the_conductivity": 0.8, "part_of_the_mean_Hall_coefficient_1e-10_m3_C": -0.239}]}, "magnetoresistance": {"about": "The rise of the resistivity in a field, in % and to no finer than 0.001, for equal paths. It depends only on the field times the path. A mean is over fields and currents along x, y and z. These values have no lab check.", "transverse_mean": {"r²SCAN": {"100 T nm": 1.2, "1000 T nm": 36.0}, "PBEsol": {"100 T nm": 1.3, "1000 T nm": 38.0}, "LAK": {"100 T nm": 1.1, "1000 T nm": 36.0}, "HSE06": {"100 T nm": 1.1, "1000 T nm": 35.0}, "r²SCAN with spin–orbit coupling": {"100 T nm": 0.84, "1000 T nm": 33.0}}, "longitudinal_mean": {"r²SCAN": {"100 T nm": 0.62, "1000 T nm": 19.0}, "PBEsol": {"100 T nm": 0.65, "1000 T nm": 19.0}, "LAK": {"100 T nm": 0.63, "1000 T nm": 20.0}, "HSE06": {"100 T nm": 0.59, "1000 T nm": 20.0}, "r²SCAN with spin–orbit coupling": {"100 T nm": 0.54, "1000 T nm": 17.0}}, "in_r²SCAN_at_100_T_nm": {"field along x": {"current along x": 0.45, "current along y": 0.88, "current along z": 1.7}, "field along y": {"current along x": 0.88, "current along y": 0.45, "current along z": 1.7}, "field along z": {"current along x": 1.1, "current along y": 1.1, "current along z": 0.97}}}, "Fermi_surface": {"r²SCAN": {"rho_lambda_1e-16_ohm_m2": {"along a": 9.25, "along c": 14.3, "mean": 10.5}, "mean_speed_1e5_m_s": 7.45, "ballistic_conductance_1e15_S_m2": {"(001)": 0.567, "(100)": 0.78, "(110)": 0.753, "(101)": 0.776, "(111)": 0.751}}, "PBEsol": {"rho_lambda_1e-16_ohm_m2": {"along a": 9.26, "along c": 14.0, "mean": 10.4}, "mean_speed_1e5_m_s": 7.03, "ballistic_conductance_1e15_S_m2": {"(001)": 0.575, "(100)": 0.782, "(110)": 0.752, "(101)": 0.778, "(111)": 0.751}}, "LAK": {"rho_lambda_1e-16_ohm_m2": {"along a": 9.14, "along c": 14.6, "mean": 10.4}, "mean_speed_1e5_m_s": 7.69, "ballistic_conductance_1e15_S_m2": {"(001)": 0.561, "(100)": 0.789, "(110)": 0.761, "(101)": 0.784, "(111)": 0.759}}, "HSE06": {"rho_lambda_1e-16_ohm_m2": {"along a": 9.31, "along c": 15.1, "mean": 10.7}, "mean_speed_1e5_m_s": 8.44, "ballistic_conductance_1e15_S_m2": {"(001)": 0.545, "(100)": 0.771, "(110)": 0.747, "(101)": 0.766, "(111)": 0.745}}, "r²SCAN with spin–orbit coupling": {"rho_lambda_1e-16_ohm_m2": {"along a": 9.6, "along c": 14.7, "mean": 10.8}, "mean_speed_1e5_m_s": 7.25, "ballistic_conductance_1e15_S_m2": {"(001)": 0.544, "(100)": 0.752, "(110)": 0.721, "(101)": 0.749, "(111)": 0.721}}}, "at_0_K": {"Hall_coefficient_1e-10_m3_C": {"r²SCAN": {"equal_mean_free_paths": {"field along a": -1.21, "field along c": -0.775, "mean": -1.06}, "equal_relaxation_times": {"field along a": -1.23, "field along c": -0.496, "mean": -0.983}}}, "largest_change_of_a_component_with_finer_meshes_and_sheets_in_r²SCAN": {"equal_mean_free_paths": {"1e-10_m3_C": 0.003, "percent_of_the_largest_component": 0.2}, "equal_relaxation_times": {"1e-10_m3_C": 0.002, "percent_of_the_largest_component": 0.2}}}, "copper_calculated_likewise": {"Hall_coefficient_at_295_K_1e-10_m3_C": {"with_the_phonons'_scattering": {"r²SCAN": -0.399, "PBEsol": -0.389, "RPBE": -0.477}, "equal_mean_free_paths": {"r²SCAN": -0.357, "PBEsol": -0.358, "LAK": -0.35, "HSE06": -0.375}, "equal_relaxation_times": {"r²SCAN": -0.452, "PBEsol": -0.453, "LAK": -0.444, "HSE06": -0.472}}, "transverse_magnetoresistance_at_100_T_nm_percent": {"r²SCAN": 0.027, "PBEsol": 0.027, "LAK": 0.027, "HSE06": 0.028}}, "structure_in_r²SCAN": {"conventional_cell": {"lengths_A": [3.1287, 3.1287, 16.8977], "angles_deg": [90.0, 90.0, 90.0]}, "primitive_vectors_A": [[-1.5644, 1.5644, 8.4488], [1.5644, -1.5644, 8.4488], [1.5644, 1.5644, -8.4488]], "fractional_sites": [["W", 0.1969, 0.1969, 0.0], ["W", 0.9469, 0.4469, 0.5], ["W", 0.5531, 0.0531, 0.5], ["W", 0.8031, 0.8031, 0.0], ["B", 0.3438, 0.3438, 0.0], ["B", 0.0938, 0.5938, 0.5], ["B", 0.4062, 0.9062, 0.5], ["B", 0.6562, 0.6562, 0.0]]}, "notes_on_the_results": {"doubts": ["In HSE06 the program warned of a possible lower state, with a gap or unpaired spins, though true metals can get that warning too. None was searched for."]}, "run_times": ["r²SCAN relaxation of the crystal, with a search for lower electronic states, in our DFT code (8 atoms): 356 s on 32 vCPUs (AMD EPYC).", "r²SCAN Fermi sheets at 295 K, with their orbits in a magnetic field, in our DFT code (8 atoms): 366 s on 16 vCPUs (Intel Xeon).", "r²SCAN Fermi sheets at 0 K, with their orbits in a magnetic field, in our DFT code, 2 runs (8 atoms): 34 to 80 s each on 16 vCPUs (AMD EPYC).", "PBEsol Fermi sheets at 295 K, with their orbits in a magnetic field, in our DFT code (8 atoms): 305 s on 16 vCPUs (Intel Xeon).", "LAK Fermi sheets at 295 K, with their orbits in a magnetic field, in our DFT code (8 atoms): 536 s on 16 vCPUs (AMD EPYC 9755).", "HSE06 Fermi sheets at 295 K, with their orbits in a magnetic field, in our DFT code (8 atoms): 275 s on 16 vCPUs (AMD EPYC 9R45).", "r²SCAN with spin–orbit coupling Fermi sheets at 295 K, with their orbits in a magnetic field, in our DFT code (8 atoms): 191 s on 16 vCPUs (AMD EPYC).", "r²SCAN phonons and their Hall coefficient, in our DFT code (8 atoms): 9,928 s on 32 vCPUs (Intel Xeon)."]}